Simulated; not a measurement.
{"formula": "YRh2Si2", "space_group": "I4/mmm", "property": "core-level binding energy in X-ray photoemission", "of": {"line": "Si 2p3/2"}, "method": {"name": "HSE06 without the valence electrons' spin–orbit coupling, with a core electron lifted to the Fermi level on one atom in a supercell of 40 atoms, and the valence electrons relaxed (ΔSCF)", "program": "dft", "known_error": "In our tests without moments, this calculation in HSE06 missed 25 measured lines of B to Ti by 0.45 eV on average, mostly on the low side."}, "notes": ["The energies are the calculation's own, with no measured line to set their scale. In the supercell, the DFT code's search for a lower state of the electrons was off. Satellites, vibrations and surfaces are left out."], "values": {"binding_energy_from_the_fermi_level_eV": 99.16, "counted_from": "the Fermi level"}, "structure": {"cell": {"a": 4.039, "c": 9.96}, "sites": [["Y", "2a", 0, 0, 0], ["Rh", "4d", 0, 0.5, 0.25], ["Si", "4e", 0, 0, 0.3775]], "relaxed_in": "r²SCAN", "starting_structure": "a calculated one from the Materials Project"}, "ground_state": {"method": "r²SCAN", "program": "dft", "energy_above_hull_meV_per_atom": 0, "magnetic_order": "none"}, "notes_on_the_results": {"notes": ["The same calculation in plain r²SCAN gives 100.75 eV. Part of that difference is the core's own, and alike in all of the element's crystals."]}, "run_times": {"this_property": ["HSE06 single point (5 atoms, 256 k-points): 18 s on 16 vCPUs (AMD EPYC).", "HSE06 ΔSCF core-level binding energy from a ground state and a spin-polarised core-hole run (40 atoms, 32 k-points): 7.6 min on 32 vCPUs (AMD EPYC).", "r²SCAN single point (5 atoms, 256 k-points): 3 s on 4 vCPUs (Intel Xeon).", "r²SCAN ΔSCF core-level binding energy from a ground state and a spin-polarised core-hole run (40 atoms, 32 k-points): 47 s on 16 vCPUs (AMD EPYC).", "Together these used 4.3 vCPU-hours."]}}